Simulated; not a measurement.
{"formula": "SbO(AsO4)", "space_group": "C2/c", "property": "Seebeck coefficient against doping and temperature", "of": {"carriers": "holes"}, "method": {"name": "Boltzmann equation at a constant relaxation time, on HSE06's bands with spin–orbit coupling, as our own script fitted them to its levels and r²SCAN's", "program": "The DFT code and BoltzTraP2 26.3.1", "known_error": "In our only tests with gaps over 1 eV in r²SCAN, on three oxides and TiCoSb, whose gaps reach 2.2 eV, it fell short of all 14 measured coefficients, typically by a third."}, "notes": ["BoltzTraP2 interpolated the bands from 152 k-points that symmetry leaves distinct, and misses further points near the edges by about 1 meV.", "Each mass is that of one parabolic band with as many holes and the same conductivity or Seebeck coefficient.", "The values without an axis are for grains of all orientations side by side. In so low a symmetry the axes are the conductivity's principal ones, which are found anew at each doping and temperature.", "While one sign of carrier conducts, the coefficient depends on how the relaxation time changes with energy, and not on its length. The second set of values has scattering in proportion to the density of states, which in doped crystals missed measurements by more, nearly always falling short, and sometimes had the wrong sign.", "Doping only moves the Fermi level in the static crystal's bands, which is crude at 10²¹ per cm³. Phonon drag and polarons are left out, and whether the crystal can be so doped or so heated isn't calculated.", "The remaining notes are on the crystal's structure and ground state.", "The gap in r²SCAN is typically 20 to 30% too narrow, by our tests."], "caution": "Some of these results are doubtful; see the notes after them.", "structure": {"cell": {"a": 6.75, "b": 8.569, "c": 7.14, "beta": 114.5}, "sites": [["Sb", "4a", 0, 0, 0], ["As", "4e", 0, 0.3209, 0.25], ["O", "4e", 0, 0.9178, 0.25], ["O", "8f", 0.1112, 0.2089, 0.1239], ["O", "8f", 0.1908, 0.4342, 0.4252]], "relaxed_in": "r²SCAN", "starting_structure": "a calculated one from the Open Quantum Materials Database"}, "values": {"net_doping_per_cm3": [1e+18, 1e+19, 1e+20, 1e+21], "seebeck_coefficient_microvolt_per_K": {"300 K": [731, 533, 338, 154], "600 K": [801, 602, 404, 208], "900 K": [840, 642, 444, 246]}, "seebeck_coefficient_with_scattering_by_density_of_states_microvolt_per_K": {"300 K": [630, 432, 240, 91], "600 K": [743, 545, 348, 160], "900 K": [799, 600, 403, 209]}, "seebeck_coefficient_by_axis_microvolt_per_K": {"best conducting": {"300 K": [722, 524, 329, 145], "600 K": [790, 591, 393, 196], "900 K": [827, 628, 430, 232]}, "second": {"300 K": [755, 557, 361, 177], "600 K": [825, 626, 428, 231], "900 K": [861, 663, 464, 266]}, "third": {"300 K": [731, 533, 337, 150], "600 K": [798, 600, 401, 204], "900 K": [844, 646, 448, 252]}}, "conductivity_over_relaxation_time_1e18_per_ohm_m_s": {"300 K": [0.0061, 0.061, 0.6, 5.2], "600 K": [0.0039, 0.039, 0.38, 3.5], "900 K": [0.0028, 0.028, 0.27, 2.6]}, "conductivity_over_relaxation_time_by_axis_1e18_per_ohm_m_s": {"best conducting": {"300 K": [0.011, 0.11, 1.1, 9.2], "600 K": [0.0066, 0.066, 0.65, 5.8], "900 K": [0.0044, 0.044, 0.44, 4.0]}, "second": {"300 K": [0.0043, 0.043, 0.42, 3.9], "600 K": [0.0033, 0.033, 0.33, 3.1], "900 K": [0.0026, 0.026, 0.26, 2.5]}, "third": {"300 K": [0.0028, 0.028, 0.28, 2.4], "600 K": [0.0018, 0.018, 0.17, 1.6], "900 K": [0.0013, 0.013, 0.12, 1.2]}}, "fermi_level_below_the_valence_band_top_eV": {"300 K": [-0.15, -0.09, -0.03, 0.04], "600 K": [-0.37, -0.26, -0.14, -0.01], "900 K": [-0.62, -0.44, -0.26, -0.07]}, "conductivity_mass_in_electron_masses": {"300 K": [4.6, 4.6, 4.7, 5.5], "600 K": [7.3, 7.3, 7.3, 8.0], "900 K": [10, 10, 10, 11]}, "seebeck_mass_in_electron_masses": {"300 K": [6.3, 6.3, 6.4, 6.3], "600 K": [5.4, 5.4, 5.4, 5.1], "900 K": [4.9, 4.9, 4.9, 4.7]}, "highest_power_factor_over_relaxation_time_1e10_W_per_m_K2_s": {"300 K": 12, "600 K": 15, "900 K": 16}, "doping_at_that_power_factor_per_cm3": {"300 K": 8e+20, "600 K": 1e+21, "900 K": 1e+21}, "seebeck_coefficient_at_that_power_factor_microvolt_per_K": {"300 K": 175, "600 K": 208, "900 K": 246}, "gap_of_these_bands_eV": 4.0}, "ground_state": {"method": "r²SCAN", "program": "dft", "energy_above_hull_meV_per_atom": 9, "magnetic_order": "none"}, "notes_on_the_results": {"notes": ["The bands are r²SCAN's, corrected by a fit to HSE06's own levels at 40 k-points. Near the edges the fit misses a point that is left out of it by about 6 meV, on average.", "The bands have a gap of 4.00 eV, against a gap of 2.87 eV in r²SCAN with spin–orbit coupling.", "Within 0.3 eV of their top, the valence bands have maxima at Γ (one valley) and at a point near k = (0.58, 0, 0.17) (2 valleys, 0.15 eV lower). Here k is in the reciprocal axes of the conventional cell. Valleys with a barrier of under 15 meV between them count as one.", "The highest power factor is sought among the dopings of 10¹⁷ to 10²¹ per cm³ that give the coefficient the carriers' own sign, and leave the Fermi level within 0.5 eV of the gap. At 600 and 900 K it is still rising at one of those limits.", "The remaining notes are on the crystal's structure and ground state.", "The crystal lies 9 meV per atom above another structure of this formula, one from the Materials Project in space group P2_12_12_1."]}, "run_times": {"this_property": ["r²SCAN+SOC single point with band energies, 4 runs (14 atoms, 48 k-points): from 11 s (bands at 10 k-points) to 28 s (bands at 72 k-points) on 16 vCPUs, summing to 81 s.", "Gaussian-process model of a hybrid's correction to the bands, 3 runs: 1 to 3 s each on 4 vCPUs, summing to 6 s.", "HSE06+SOC single point with band energies, 2 runs (14 atoms, 3×3×3 k-mesh, light settings): 2.0 min (bands at 12 k-points) and 2.1 min (bands at 18 k-points) on 16 vCPUs (Intel Xeon).", "BoltzTraP2, band interpolation and Boltzmann transport (14 atoms, 11 bands, 152 irreducible k-points): 7 s on 4 vCPUs (AMD EPYC).", "BoltzTraP2, band interpolation and search for valleys (14 atoms, 11 bands, 152 irreducible k-points): 3 s on 4 vCPUs (AMD EPYC).", "Together these used 89 vCPU-minutes."]}}